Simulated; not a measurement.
{"formula": "LiCrF4", "space_group": "P2_1/c", "property": "altermagnetism and spin splitting", "method": {"name": "r²SCAN+U (U = 1 eV on Cr)", "program": "dft", "known_error": "Its classing of a given order agreed with a second analysis for all 137 antiferromagnets in our tests, and r²SCAN overstated the largest splitting by 40% in the one metal that we set against photoemission (Yang et al., arXiv:2405.12575)."}, "notes": ["These values belong to the calculated collinear order, which may well not be the real one, and another order would have others.", "In the calculated order, spins are opposed in all of the Cr–Cr pairs at 3.57 Å and in none at 4.58 Å. The real crystal's pattern can be another.", "The remaining notes are on the crystal's structure and ground state.", "In our tests on five chlorides and bromides, the gap in r²SCAN with a U was up to 1.5 eV too narrow. We have tested no fluoride, whose gap may be several eV too narrow.", "r²SCAN+U can choose the wrong magnetic order, or give one to a crystal that really has none."], "caution": "Some of these results are doubtful; see the notes after them.", "values": {"is_altermagnet": true, "largest_spin_moment_within_a_sphere_μB": 2.37, "wave_type": "d", "mean_splitting_in_the_top_1_eV_of_filled_states_eV": 0.011, "mean_splitting_in_the_bottom_1_eV_of_empty_states_eV": 0.011, "largest_splitting_in_those_filled_states_eV": 0.058, "is_clearly_below_other_sorts_of_order": false, "best_other_order_less_best_altermagnet_meV_per_magnetic_atom": 0.0}, "structure": {"cell": {"a": 5.517, "b": 4.577, "c": 5.481, "beta": 113.95}, "sites": [["Li", "2a", 0, 0, 0], ["Cr", "2d", 0.5, 0, 0.5], ["F", "4e", 0.1739, 0.1969, 0.3588], ["F", "4e", 0.3558, 0.7211, 0.6706]], "relaxed_in": "r²SCAN+U (U = 1 eV on Cr)", "starting_structure": "a calculated one from the Alexandria database"}, "ground_state": {"method": "r²SCAN+U", "program": "dft", "energy_above_hull_meV_per_atom": 6, "magnetic_order": "antiferromagnetic"}, "notes_on_the_results": {"notes": ["It is an altermagnet, of d-wave type. No translation or inversion takes one spin's atoms to the other's, but a twofold screw rotation does. So the two spins' bands are split, with a sign that changes across two surfaces through Γ. Of the orders that were searched, the best that isn't an altermagnet lies within 0.5 meV per Cr of it, which is too close to rank. That compares the best order of each sort on the structure and k-points of the search's rougher runs, and so leaves out what each gains by relaxing. An order that alternates from cell to cell is no altermagnet. For each of the 7 distinct ways to double the cell, the one that is most like this order was also run, with no atom moved from this order's own relaxed structure. The lowest of those, which alternates across the (100) planes, lies within 0.5 meV per Cr of it, which is too close to rank. The energy that is given for the best other order counts the lowest of the doubled cells too.", "The splittings leave out spin–orbit coupling, and are between each band and the same band of the other spin at its k-point. A mean splitting is over a mesh of 1,009 k-points that is skewed to keep off the planes where symmetry allows no splitting. The largest splitting found in the top 1 eV of the filled states is 0.058 eV, between −0.26 and −0.20 eV from the valence top, at a point near k = (0.2, 0.27, 0.21). Bands are paired in order of energy, which understates a splitting where they cross. Here k is in the reciprocal axes of the conventional cell.", "The remaining notes are on the crystal's structure and ground state.", "The crystal lies 6 meV per atom above another structure of this formula, one built by analogy with a form of NaCrF₄, in space group P2_1/c too but with its atoms arranged differently."]}, "run_times": {"this_property": ["r²SCAN+U single point with band energies (12 atoms, 288 k-points, bands at 504 k-points, spin-polarised): 46 s on 16 vCPUs (AMD EPYC).", "r²SCAN+U single point, 8 runs (spin-polarised): from 7 s (12 atoms, 192 k-points) to 30 s (24 atoms, 96 k-points) on 16 vCPUs, summing to 2.3 min.", "Together these used 49 vCPU-minutes."]}}